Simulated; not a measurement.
{"formula": "CeZr2GeO8", "space_group": "I-42m", "property": "refractive index and optical absorption", "method": {"name": "r²SCAN by independent particles, moved to HSE06's gap, without excitons, local fields, phonons or spin–orbit coupling", "program": "dft", "known_error": "In our tests on 54 crystals with direct gaps over 1.2 eV, it missed the refractive index measured below the gap by 3% on average, while Abbe numbers were about a quarter too high, and absorption near the edge was often only half the measured."}, "notes": ["r²SCAN misplaces the f levels of Ce, so the transitions from or to them are unreliable.", "The onsets share the error of HSE06's gap. In our three tests on gaps that end in an empty f level, HSE06 without spin–orbit coupling lay 0 to 1.1 eV above the measured optical gap.", "Coordinates of k are in the reciprocal axes of the conventional cell.", "The remaining notes are on the crystal's structure and ground state.", "The gap in r²SCAN is typically 20 to 30% too narrow, by our tests."], "caution": "Some of these results are doubtful; see the notes after them.", "structure": {"cell": {"a": 5.098, "c": 10.876}, "sites": [["Ce", "2a", 0, 0, 0], ["Zr", "4d", 0, 0.5, 0.25], ["Ge", "2b", 0, 0, 0.5], ["O", "8i", 0.204, 0.204, 0.1664], ["O", "8i", 0.2057, 0.2057, 0.4099]], "relaxed_in": "r²SCAN", "starting_structure": "a calculated one, made by putting other elements into a structure from the Materials Project or the Crystallography Open Database and relaxing it with the learned potential PET-OMat"}, "values": {"refractive_index_at_long_wavelengths": 2.16, "electronic_permittivity": 4.65, "refractive_index_at_589_nm": 2.23, "refractive_index_at_589_nm_by_polarisation": {"across c": 2.24, "along c": 2.2}, "birefringence_at_long_wavelengths": 0.045, "birefringence_at_589_nm": 0.041, "abbe_number": 19, "onset_of_direct_absorption_at_1_per_μm_eV": 3.54, "onset_above_band_gap_eV": 0.05, "onset_of_direct_absorption_at_10_per_μm_eV": 3.68, "direct_absorption_at_589_nm_per_μm": 0, "efficiency_of_an_ideal_solar_cell_0.5_μm_thick_by_direct_absorption_percent": 1.1}, "ground_state": {"method": "r²SCAN", "program": "dft", "energy_above_hull_meV_per_atom": 38, "magnetic_order": "none"}, "notes_on_the_results": {"notes": ["Every transition is moved up by 1.40 eV, which makes the least direct gap 3.52 eV, as in HSE06. The band gap in HSE06 is 3.49 eV, and without phonons nothing is absorbed between the two.", "The transition across r²SCAN's least direct gap, at a point near k = (0.53, 0, 0), is weak: its Kane energy 2|p|²/m is 0.03 eV, as a mean over polarisations (0.04 across c and 0.01 along c). That is summed over the 3 transitions within about 0.03 eV of the lowest. No transition at that point up to 3.0 eV higher has a mean Kane energy of 1 eV.", "The polarisations' onsets lie close together: their spread, from where one reaches 1 per μm to where all do, is 0.03 eV.", "Up to 11 eV, the mean ε₂, smoothed by 0.1 eV, has peaks of 3.1 at 4.0 eV, 1.9 at 5.3 eV and 5.5 at 8.7 eV.", "Spin–orbit coupling, which is left out, narrows the least direct gap by 0.18 eV, and may move the onsets by as much."]}, "run_times": {"this_property": ["HSE06 single point with band energies (12 atoms, 75 k-points, bands at 6 k-points): 75 s on 16 vCPUs (Intel Xeon).", "r²SCAN single point with independent-particle optics (12 atoms, 147 k-points, 104 bands, k·p interpolation between the k-points): 56 s on 4 vCPUs (Intel Xeon).", "r²SCAN single point with independent-particle optics (12 atoms, 147 k-points, 1 k-point for the optics, 39 empty bands): 13 s on 4 vCPUs (Intel Xeon).", "Together these used 25 vCPU-minutes."]}}